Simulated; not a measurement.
{"material": "amorphous B₀.₉Be₀.₁O₁.₄₅ on GaN", "family": "amorphous insulators on GaN and silicon carbide", "design": {"channel": "GaN", "host": "B", "guest": "Be", "share": 0.1, "nitrogen": 0}, "what": "one cell of amorphous B₀.₉Be₀.₁O₁.₄₅", "formula": "Be5B48O77", "method": "Quenched from the melt with the learned potential PET-MAD, which also gave the vibrations, and relaxed with its cell in r²SCAN (our DFT code). The gap with vibrations is from one snapshot, so its difference from the gap at rest is noisy. A gap is at Γ. It passes over one filled level for every 20 anions, and up to as many empty ones that are spread over fewer than ten atoms. The optical permittivity is from r²SCAN in VASP.", "check_against_measurements": {"summary": "Barriers for holes were compared with 18 photoemission values from three groups, mostly of simple oxides on GaN. A change of insulator within one group's values was 0.63 eV off, against 1.03 eV for predicting no change, but among the metal oxides alone it was hardly better than predicting no change. Barriers for electrons failed the same check (1.6 eV off, no better than no change), and oxynitrides, the interface's own dipole and the other properties are unchecked.", "properties": {"barrier for holes": {"bar": "missed, with an error in a change of 0.63 eV, where 0.5 was allowed and predicting no change gives 1.03", "least_change_taken_as_resolved": "0.65 eV"}}, "failed": {"barrier for electrons": "an error in a change of 1.63 eV, against a bar of 0.50 and 1.60 for predicting no change"}}, "known_limit": "Against 12 measured cases on GaN and SiC, ten of this method's conduction edges were within about 0.8 eV, as often high as low. MgO's was about 3 eV too low, and that of an oxide of Al and Ti 1.5 eV too high. So a change in the barrier for electrons between insulators was no better than predicting none.", "caveats": ["By our own rule, a cell is partly crystallised if its cations' strongest Bragg peak is over half a perfect crystal's. Glassy ones have 0.15 to 0.4 of it, and some lie between.", "The hybrid's gaps of these glasses can miss those of real films by about 2 eV either way. Silica's is 9.9 eV against a measured 8.9 (Afanas'ev and Stesmans, 2000), and MgO's barriers on GaN are 2.3 eV for holes and 0.1 for electrons, against a measured 1.2 and 2.8 (Supardan and colleagues, 2019)."], "quench_ps": 13.8, "partly_crystallised": false, "density_g_cm3": 1.645, "optical_permittivity_zz": 1.97, "gap_ev": {"r2scan": 6.34, "hse06": 7.362, "dielectric_dependent_pbe0": 10.689, "dielectric_dependent_pbe0_with_vibrations": 10.383}, "cations": {"B": {"anions_around": 2.979, "median_bond_angstrom": 1.365}, "Be": {"anions_around": 3.6, "median_bond_angstrom": 1.591}}, "largest_force_left_ev_angstrom": 0.667, "structure_from_learned_potential": {"lattice_angstrom": [[12.41, 0.0, 0.0], [0.0, 12.41, 0.0], [0.0, 0.0, 12.41]], "sites_fractional": [["O", 0.7797, 0.3229, 0.9704], ["O", 0.8005, 0.7528, 0.9898], ["O", 0.1887, 0.4038, 0.325], ["O", 0.7851, 0.8007, 0.7578], ["B", 0.8923, 0.8525, 0.5449], ["O", 0.3894, 0.408, 0.9723], ["O", 0.9911, 0.8387, 0.5904], ["O", 0.2409, 0.3675, 0.1442], ["O", 0.1573, 0.6985, 0.0928], ["B", 0.6357, 0.6489, 0.2087], ["Be", 0.7913, 0.0355, 0.9503], ["B", 0.2091, 0.444, 0.7417], ["Be", 0.999, 0.5203, 0.9587], ["B", 0.9073, 0.4832, 0.567], ["B", 0.0887, 0.7675, 0.0439], ["B", 0.4134, 0.564, 0.6218], ["O", 0.6732, 0.6868, 0.6553], ["O", 0.4359, 0.4411, 0.1756], ["B", 0.5679, 0.7095, 0.6365], ["B", 0.6634, 0.9583, 0.09], ["O", 0.2439, 0.3839, 0.6549], ["O", 0.078, 0.1142, 0.4815], ["O", 0.7045, 0.1282, 0.7001], ["O", 0.0988, 0.2366, 0.155], ["B", 0.7653, 0.0643, 0.635], ["B", 0.6893, 0.2369, 0.7032], ["O", 0.4881, 0.7917, 0.0577], ["Be", 0.37, 0.365, 0.1072], ["O", 0.5539, 0.965, 0.1105], ["O", 0.4612, 0.8504, 0.2348], ["O", 0.4273, 0.7629, 0.8819], ["B", 0.4967, 0.7645, 0.2932], ["O", 0.2295, 0.1369, 0.851], ["O", 0.5855, 0.5527, 0.208], ["B", 0.6019, 0.389, 0.7791], ["B", 0.9291, 0.3551, 0.4074], ["O", 0.8503, 0.3794, 0.3367], ["B", 0.3646, 0.7492, 0.4458], ["O", 0.5317, 0.435, 0.8492], ["O", 0.115, 0.8406, 0.7991], ["B", 0.4491, 0.8715, 0.5912], ["B", 0.9898, 0.2375, 0.1748], ["O", 0.124, 0.5121, 0.7307], ["O", 0.0197, 0.9769, 0.8813], ["O", 0.8867, 0.1065, 0.9275], ["O", 0.9584, 0.4042, 0.922], ["B", 0.7421, 0.7633, 0.0891], ["O", 0.0664, 0.149, 0.952], ["B", 0.5233, 0.4917, 0.1415], ["O", 0.8134, 0.9742, 0.6794], ["O", 0.5995, 0.7276, 0.2763], ["O", 0.1659, 0.2779, 0.4672], ["B", 0.0685, 0.0224, 0.42], ["O", 0.7524, 0.3034, 0.6408], ["B", 0.4069, 0.0089, 0.7314], ["O", 0.411, 0.2398, 0.1069], ["O", 0.9783, 0.7557, 0.0503], ["B", 0.3261, 0.175, 0.812], ["O", 0.9575, 0.4221, 0.4906], ["O", 0.3639, 0.2747, 0.8379], ["B", 0.2073, 0.4434, 0.2257], ["B", 0.5146, 0.7853, 0.9491], ["O", 0.6612, 0.455, 0.7138], ["O", 0.7991, 0.4804, 0.5861], ["O", 0.4308, 0.716, 0.3662], ["O", 0.5561, 0.4844, 0.032], ["O", 0.7774, 0.0834, 0.5278], ["B", 0.7942, 0.9136, 0.7681], ["B", 0.3772, 0.8358, 0.8201], ["O", 0.0295, 0.0299, 0.3171], ["O", 0.1027, 0.9275, 0.4612], ["B", 0.5092, 0.2324, 0.0835], ["B", 0.0757, 0.2196, 0.4485], ["O", 0.3067, 0.4023, 0.4742], ["O", 0.0924, 0.525, 0.0358], ["O", 0.1782, 0.8587, 0.6195], ["B", 0.2189, 0.3618, 0.4211], ["B", 0.0769, 0.5578, 0.6413], ["O", 0.4281, 0.9725, 0.6304], ["B", 0.5021, 0.8699, 0.1336], ["B", 0.1765, 0.2865, 0.0989], ["B", 0.2383, 0.6411, 0.5535], ["O", 0.1267, 0.856, 0.9893], ["O", 0.131, 0.6177, 0.5664], ["O", 0.7447, 0.3318, 0.184], ["O", 0.503, 0.6236, 0.6207], ["Be", 0.7139, 0.2943, 0.0737], ["O", 0.8447, 0.0752, 0.3511], ["O", 0.6047, 0.2382, 0.0519], ["O", 0.4198, 0.4542, 0.6151], ["B", 0.3298, 0.3675, 0.8827], ["B", 0.1441, 0.5883, 0.1047], ["O", 0.2972, 0.804, 0.7515], ["B", 0.4965, 0.4426, 0.9518], ["B", 0.0896, 0.8775, 0.5579], ["O", 0.9858, 0.2597, 0.3985], ["O", 0.5352, 0.8153, 0.6338], ["O", 0.2116, 0.2573, 0.9987], ["B", 0.7376, 0.4138, 0.6459], ["O", 0.191, 0.5457, 0.1979], ["B", 0.8705, 0.3619, 0.9482], ["O", 0.3863, 0.1163, 0.7428], ["O", 0.875, 0.9276, 0.466], ["O", 0.7107, 0.8602, 0.1234], ["O", 0.9678, 0.5477, 0.6315], ["O", 0.7224, 0.669, 0.1413], ["O", 0.9372, 0.3334, 0.1733], ["O", 0.934, 0.1454, 0.1991], ["O", 0.3106, 0.6063, 0.6295], ["B", 0.1954, 0.8358, 0.7255], ["B", 0.9362, 0.0827, 0.289], ["B", 0.0884, 0.8933, 0.8924], ["O", 0.8117, 0.7802, 0.5674], ["B", 0.1679, 0.1781, 0.933], ["O", 0.6131, 0.7919, 0.9101], ["O", 0.3896, 0.8365, 0.5075], ["O", 0.72, 0.0367, 0.0468], ["O", 0.2527, 0.4336, 0.8426], ["O", 0.771, 0.9375, 0.8705], ["O", 0.6133, 0.2789, 0.7715], ["O", 0.9205, 0.612, 0.9342], ["O", 0.2705, 0.6937, 0.4637], ["B", 0.9048, 0.7008, 0.9894], ["B", 0.9883, 0.0763, 0.9205], ["O", 0.4067, 0.9434, 0.8206], ["Be", 0.7308, 0.8102, 0.8932], ["B", 0.8321, 0.027, 0.449], ["B", 0.839, 0.3458, 0.2302], ["B", 0.3228, 0.4092, 0.5825], ["B", 0.7583, 0.7537, 0.6576]]}, "structure_after_r2scan": {"lattice_angstrom": [[12.316, 0.953, -0.409], [0.953, 12.197, 1.101], [-0.409, 1.101, 12.258]], "sites_fractional": [["O", 0.7693, 0.3223, 0.9573], ["O", 0.7973, 0.7317, 0.0212], ["O", 0.3049, 0.2871, 0.333], ["O", 0.7692, 0.8, 0.7819], ["B", 0.837, 0.8377, 0.5529], ["O", 0.397, 0.3901, 0.9575], ["O", 0.9425, 0.7998, 0.6016], ["O", 0.2796, 0.3064, 0.137], ["O", 0.1502, 0.6192, 0.0863], ["B", 0.5888, 0.6166, 0.1943], ["Be", 0.8315, 0.0064, 0.961], ["B", 0.2111, 0.4772, 0.7011], ["Be", 0.9764, 0.4569, 0.0596], ["B", 0.9085, 0.4848, 0.5507], ["B", 0.0949, 0.7153, 0.022], ["B", 0.4032, 0.5893, 0.6083], ["O", 0.6339, 0.7074, 0.715], ["O", 0.4625, 0.3661, 0.1689], ["B", 0.5306, 0.7268, 0.6615], ["B", 0.702, 0.9314, 0.1102], ["O", 0.2554, 0.419, 0.6237], ["O", 0.1089, 0.1203, 0.5284], ["O", 0.7084, 0.1419, 0.6736], ["O", 0.1121, 0.2349, 0.1326], ["B", 0.7714, 0.0747, 0.6178], ["B", 0.6987, 0.2496, 0.6891], ["O", 0.4721, 0.878, 0.0483], ["Be", 0.4032, 0.2986, 0.0961], ["O", 0.5962, 0.9938, 0.1131], ["O", 0.4892, 0.8877, 0.2362], ["O", 0.4395, 0.7935, 0.8952], ["B", 0.4873, 0.7789, 0.2861], ["O", 0.2002, 0.1919, 0.8175], ["O", 0.5404, 0.5252, 0.1948], ["B", 0.6144, 0.3933, 0.777], ["B", 0.939, 0.3581, 0.4021], ["O", 0.8582, 0.3885, 0.3173], ["B", 0.3399, 0.8115, 0.4197], ["O", 0.5346, 0.4321, 0.8383], ["O", 0.1059, 0.8997, 0.8042], ["B", 0.3996, 0.9129, 0.569], ["B", 0.0106, 0.2435, 0.1636], ["O", 0.1108, 0.5418, 0.6734], ["O", 0.0919, 0.995, 0.956], ["O", 0.9063, 0.0877, 0.9258], ["O", 0.9221, 0.4366, 0.9422], ["B", 0.7228, 0.7266, 0.1067], ["O", 0.0492, 0.1935, 0.9259], ["B", 0.5195, 0.4464, 0.1335], ["O", 0.8134, 0.9671, 0.6739], ["O", 0.5531, 0.6907, 0.2599], ["O", 0.2078, 0.2692, 0.4928], ["B", 0.0613, 0.0465, 0.4794], ["O", 0.7696, 0.3174, 0.644], ["B", 0.3525, 0.0423, 0.7016], ["O", 0.4577, 0.1756, 0.0848], ["O", 0.9827, 0.7354, 0.9946], ["B", 0.3015, 0.2073, 0.7852], ["O", 0.9255, 0.3954, 0.4988], ["O", 0.3618, 0.2774, 0.827], ["B", 0.2748, 0.3528, 0.2337], ["B", 0.5124, 0.8409, 0.9561], ["O", 0.6874, 0.4604, 0.7349], ["O", 0.8317, 0.4946, 0.6256], ["O", 0.4201, 0.7576, 0.3686], ["O", 0.555, 0.4566, 0.0249], ["O", 0.7905, 0.1015, 0.5098], ["B", 0.7976, 0.9086, 0.7737], ["B", 0.3566, 0.8524, 0.8228], ["O", 0.0546, 0.0577, 0.3664], ["O", 0.0114, 0.9675, 0.5401], ["B", 0.5628, 0.1559, 0.0859], ["B", 0.1169, 0.2256, 0.4705], ["O", 0.3646, 0.3593, 0.487], ["O", 0.1128, 0.4358, 0.0653], ["O", 0.1276, 0.812, 0.6505], ["B", 0.2914, 0.3062, 0.4382], ["B", 0.0661, 0.5905, 0.5675], ["O", 0.3664, 0.0122, 0.6011], ["B", 0.5188, 0.9192, 0.1319], ["B", 0.1722, 0.3135, 0.0729], ["B", 0.2178, 0.6929, 0.5055], ["O", 0.1523, 0.7988, 0.9877], ["O", 0.1165, 0.6627, 0.4978], ["O", 0.7558, 0.338, 0.1696], ["O", 0.4871, 0.6362, 0.6448], ["Be", 0.7228, 0.2843, 0.073], ["O", 0.8594, 0.0738, 0.3407], ["O", 0.6563, 0.1886, 0.0775], ["O", 0.4274, 0.4809, 0.5935], ["B", 0.3333, 0.374, 0.8637], ["B", 0.1601, 0.5082, 0.1229], ["O", 0.2813, 0.7992, 0.7757], ["B", 0.4986, 0.4269, 0.9406], ["B", 0.0269, 0.8601, 0.5971], ["O", 0.0321, 0.2833, 0.3943], ["O", 0.4808, 0.8363, 0.6334], ["O", 0.1936, 0.2933, 0.9647], ["B", 0.7629, 0.4238, 0.6665], ["O", 0.2226, 0.4617, 0.2206], ["B", 0.8456, 0.3798, 0.9462], ["O", 0.3467, 0.1522, 0.7077], ["O", 0.8124, 0.9191, 0.4608], ["O", 0.702, 0.8169, 0.1557], ["O", 0.9688, 0.5692, 0.5271], ["O", 0.6769, 0.6332, 0.1315], ["O", 0.9471, 0.3508, 0.1566], ["O", 0.9573, 0.1556, 0.199], ["O", 0.2966, 0.6429, 0.5903], ["B", 0.1724, 0.8368, 0.7453], ["B", 0.9569, 0.0929, 0.3018], ["B", 0.1147, 0.8996, 0.9169], ["O", 0.7541, 0.7819, 0.5912], ["B", 0.1481, 0.225, 0.9055], ["O", 0.615, 0.8429, 0.9317], ["O", 0.3531, 0.8983, 0.4716], ["O", 0.7858, 0.973, 0.0705], ["O", 0.2612, 0.4638, 0.8061], ["O", 0.7946, 0.9336, 0.8749], ["O", 0.6196, 0.2874, 0.7529], ["O", 0.9278, 0.5678, 0.0926], ["O", 0.2409, 0.7734, 0.4238], ["B", 0.9077, 0.6713, 0.0384], ["B", 0.0128, 0.0918, 0.9326], ["O", 0.3481, 0.9674, 0.7965], ["Be", 0.7344, 0.822, 0.9137], ["B", 0.8253, 0.0289, 0.4395], ["B", 0.847, 0.3587, 0.2149], ["B", 0.3488, 0.4177, 0.5704], ["B", 0.7193, 0.7608, 0.6931]]}, "run_times": ["r²SCAN and HSE06 on the channel's crystal in our DFT code (4 atoms): 11 s on 16 vCPUs (Intel Xeon).", "melt, quench and vibrations of the glass with PET-MAD, 6 runs (130 atoms): 5,224 to 5,422 s each on 4 vCPUs (AMD EPYC).", "r²SCAN relaxation of the glass in our DFT code, 6 runs (130 atoms): 311 to 1,021 s each on 16 vCPUs (AMD EPYC, Intel Xeon).", "levels of the glass in our DFT code, once with HSE06 and twice with dielectric-dependent PBE0, 6 runs (130 atoms): 217 to 581 s each on 16 vCPUs (AMD EPYC, Intel Xeon).", "melt and quench of the insulator on the channel with PET-MAD, 10 runs (319 atoms): 1,572 to 3,678 s each on 16 vCPUs (AMD EPYC).", "r²SCAN relaxation of the stack in our DFT code, 10 runs (409 atoms): 523 to 881 s each on 16 vCPUs (AMD EPYC, Intel Xeon)."]}